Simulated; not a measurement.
{"formula": "RbY3F10", "space_group": "Fm-3m", "property": "surface energy and band edges", "of": {"face": "(1 1 0)", "termination": "F (out of 5 F), with 2 F at 0.43 Å, 2 Y at 0.58 Å, 4 F (out of 5 F) at 1.36 Å and Rb2Y2F6 at 2.71 Å beneath it as cut"}, "method": {"name": "r²SCAN on a slab, with HSE06 for the band edges that are marked so", "program": "dft", "known_error": "In our tests on ten faces, ionisation energies were on average 0.4 eV off in HSE06 and 0.8 in r²SCAN, and up to 1.1 and 1.7 too low (MgO), and seven faces' affinities 0.3 and 0.4 eV off on average, and up to 0.9 and 1.2; the surface energy is untested."}, "notes": ["The band edges are the crystal's own, and leave out the face's states in the gap.", "The cut isn't flat, but goes round some atoms.", "The cut breaks 12.6 Rb–F (3.21 Å) and 12.6 Y–F (2.35 Å) bonds per nm², for the two new faces together.", "The slab is bare and stoichiometric. A learned potential (PET-OMat) chose its cut and starting positions, from which r²SCAN relaxed it, with its middle held. A reconstruction may have been missed.", "The remaining notes are on the crystal's structure and ground state.", "The gap of a halide in r²SCAN is typically 25 to 35% too narrow, by our tests."], "caution": "Some of these results are doubtful; see the notes after them.", "structure": {"cell": {"a": 11.589}, "sites": [["Rb", "8c", 0.25, 0.25, 0.25], ["Y", "24e", 0.2599, 0, 0], ["F", "32f", 0.3893, 0.3893, 0.3893], ["F", "48h", 0, 0.1655, 0.1655]], "relaxed_in": "r²SCAN", "starting_structure": "a calculated one from the Materials Cloud three-dimensional crystals database, as copied in the data set Massive Atomic Diversity", "slab": {"atoms": 140, "thickness_A": 20.5, "surface_cell": {"a": 8.2, "b": 11.59, "gamma": 90.0}}}, "values": {"surface_energy_J_per_m2": 0.65, "ionisation_energy_eV": 7.93, "electron_affinity_eV": 0.16, "ionisation_energy_hse06_eV": 8.99, "electron_affinity_hse06_eV": -0.32, "gap_at_face_eV": 6.81, "filled_surface_states_above_valence_top_eV": 0.21, "empty_surface_states_below_conduction_bottom_eV": 0.75, "tensile_surface_stress_averaged_over_directions_N_per_m": 1.0, "outer_atoms_move_out_from_slab_middle_A": {"F": 0.04}}, "ground_state": {"method": "r²SCAN", "program": "dft", "energy_above_hull_meV_per_atom": 0, "magnetic_order": "none"}, "notes_on_the_results": {"notes": ["The lowest of the face's empty states lies only 0.91 eV under the vacuum level, and so may reach well outside the face.", "The gap is wider than any in our tests, so the band edges may be off by more than in those."]}, "run_times": {"this_property": ["The learned potential PET-OMat, first guess at the structure, which DFT may not use (28 atoms): 13 s on 4 vCPUs (AMD EPYC).", "The learned potential PET-OMat, screening and relaxations of candidate slabs, 4 runs: from 76 s (at most 128 atoms, 1 face) to 5.6 min (at most 200 atoms, 2 faces) on 16 vCPUs (AMD EPYC), summing to 14 min.", "r²SCAN relaxation in a fixed cell, 6 runs (4 k-points, cell with vacuum): from 8 s (56 atoms, 5 steps) to 76 s (140 atoms, 5 steps) on 16 vCPUs, summing to 3.4 min.", "r²SCAN single point, 7 runs (cell with vacuum): from 12 s (56 atoms, 9 k-points) to 2.1 min (140 atoms, 6 k-points) on 16 vCPUs (Intel Xeon), summing to 4.7 min.", "r²SCAN single point, 5 runs: from 23 s (28 atoms, 36 k-points) to 55 s (56 atoms, 4 k-points, cell with vacuum) on 4 vCPUs (Intel Xeon), summing to 2.9 min.", "r²SCAN single point with band energies, 3 runs (cell with vacuum): from 31 s (84 atoms, 9 k-points, bands at 7 k-points) to 2.4 min (140 atoms, 6 k-points, bands at 14 k-points) on 16 vCPUs (Intel Xeon), summing to 4.0 min.", "r²SCAN single point with band energies (28 atoms, 16 k-points, bands at 1 k-point): 9 s on 4 vCPUs (Intel Xeon).", "HSE06 single point, 4 runs: from 13 s (28 atoms, 16 k-points) to 3.4 min (84 atoms, 4 k-points, cell with vacuum) on 16 vCPUs, summing to 5.6 min.", "Together these used 8.6 vCPU-hours.", "These runs were for 3 cuts of its faces together."]}}